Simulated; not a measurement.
{"formula": "TiNbSn", "space_group": "Cmcm", "property": "electric field gradients and quadrupole couplings", "method": {"name": "r²SCAN", "program": "dft", "known_error": "In our tests on 74 crystals, none a known magnet or with a U, 83 quadrupole couplings lay typically 10% from the measured ones, but small ones can be far off, and in four salts with nearly degenerate d orbitals Fe's Mössbauer splittings were mostly 1.6 to 3 times too large."}, "notes": ["The gradients are for atoms at rest. Vzz is the tensor's principal value of largest size. A coupling is the size of eQVzz/h, for the isotope's tabulated quadrupole moment Q (Stone, IAEA, INDC(NDS)-0833, 2021).", "Spin–orbit coupling is left out, which can move the gradients at and beside Sn. In our tests it moved some heavy elements' by next to nothing, and Bi's in Bi₂Se₃ by over half.", "The gradients are those of the magnetic state, whose order, uneven filling of the orbitals or slight distortion can give a site a gradient or an asymmetry that the structure's symmetry forbids. Where it makes a site's atoms differ, the largest is given. An NQR line leaves out the hyperfine field of that order, which would split it."], "caution": "Some of these results are doubtful; see the notes after them.", "structure": {"cell": {"a": 3.519, "b": 14.007, "c": 4.547}, "sites": [["Ti", "4c", 0, 0.0733, 0.25], ["Nb", "4c", 0, 0.7381, 0.25], ["Sn", "4c", 0, 0.4014, 0.25]], "relaxed_in": "r²SCAN", "starting_structure": "a calculated one from the Open Quantum Materials Database"}, "values": {"sites": {"Ti": {"Vzz_1e21_V_per_m2": -2.69, "asymmetry": 0.74, "isotope": "49Ti", "quadrupole_coupling_size_MHz": 16.0, "highest_NQR_line_MHz": 3.24}, "Nb": {"Vzz_1e21_V_per_m2": 6.0, "asymmetry": 0.07, "Vzz_axis": "along b", "isotope": "93Nb", "quadrupole_coupling_size_MHz": 46.4, "highest_NQR_line_MHz": 7.74}, "Sn": {"Vzz_1e21_V_per_m2": 5.16, "asymmetry": 0.7}}}, "ground_state": {"method": "r²SCAN", "program": "dft", "energy_above_hull_meV_per_atom": 11, "magnetic_order": "antiferromagnetic"}, "notes_on_the_results": {"notes": ["By Löwdin's projections, Nb's d orbitals hold 4.43 electrons, and dxy + dx²−y² − (dxz + dyz)/2 − dz² is +0.12, with z along the axis of Vzz. These counts move charge from anions to cations, so they compare only between sites with like neighbours, and to about 0.03 electron. A positive imbalance makes Vzz more positive, but uneven p orbitals, which aren't counted, often outweigh it.", "At Ti and Sn, a coarser mesh of k-points may change the gradient by up to a quarter, or by 0.04 × 10²¹ V/m² where it is small.", "The remaining notes are on the crystal's structure and ground state.", "DFT often gives a metal weak moments that the real one lacks, so this one's may not be real."]}, "run_times": {"this_property": ["r²SCAN single point with electric field gradients, 2 runs (12 atoms, spin-polarised): 53 s (840 k-points) and 54 s (384 k-points) on 16 vCPUs (AMD EPYC).", "r²SCAN single point (12 atoms, 480 k-points, spin-polarised): 81 s on 16 vCPUs (AMD EPYC).", "Together these used 50 vCPU-minutes."]}}